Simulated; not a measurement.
{"property": "hyperfine couplings of a paramagnetic defect, as ESR and ENDOR would see them", "host": "hexagonal La₂O₃", "formula": "La2O3", "defect": "Y on a site of La next to a vacancy of O", "symbol": "Y_La–v_O", "charge": -1, "spin_S": "1/2", "lies_on": "site 1 of O's 2 kinds (6 La at a mean 2.73 Å in the crystal)", "method": "Every coupling is calculated by DFT, and not measured, in the plane-wave PAW program VASP 6.6.1 (a patched build), with the tensors as in Szász, Hornos, Marsman and Gali (Phys. Rev. B 88, 075202). Each is under its method's name: the screened hybrid HSE06; DD-PBE0, an unscreened hybrid with a share of 1/ε∞ = 0.225 of exact exchange (with ε∞ from r²SCAN in our DFT code); the meta-GGA r²SCAN; or the GGA PBEsol. With less exact exchange a trapped carrier tends to spread further. The cell has 120 sites, on r²SCAN's lattice from our DFT code, with the Γ point alone, a cutoff of 400 eV and the PAW files La_GW, O and Y_sv. The starting structure and the spin came from an earlier search over sites, shapes and spins, in r²SCAN and HSE06 in our DFT code. HSE06 relaxed it at that spin, aiming at forces under 0.05 eV/Å. Each method was then made self-consistent at that one structure and spin, from HSE06's orbitals. The contact term includes VASP's perturbative term for the core's polarisation at O, which VASP finds with a GGA's potential in every method. It leaves out the frozen core's polarisation at La and Y. No quadrupole coupling is given for La, as the field gradient there depends too much on the PAW file or on spin–orbit coupling. The calculation is scalar-relativistic, with no spin–orbit coupling, and so has no g shift and no orbital term. It has no vibrations either. Nuclear spins, moments and abundances are from EasySpin's table, after Stone (IAEA INDC(NDS)-0658 and 0650).", "lab_check": "For nuclei other than transition-metal guests' own, the method passed its check against 73 measured couplings of 45 centres: HSE06's median error in a coupling's size was 7%, with 65 within 30%. DD-PBE0's was 7%, r²SCAN's 10% and PBEsol's 19%. HSE06's median error in 16 measured quadrupole couplings' sizes was 8%, and 58 of 71 centres had the point group of their source's model. Signs weren't checked, and many of the measured values were read from abstracts or from others' tables. Another 8 measured centres have no finished calculation.", "known_error": "In tests in HSE06 on a few centres, the largest coupling of the atom with the most spin changed by up to 7% in a cell twice as large (5 centres, in SiC, AlN, Si₃N₄ and HfO₂), by up to 3% with a higher cutoff and finer grids (9 centres), and by under 1% when relaxed further (10). In the first two of those tests, weaker couplings changed by up to 11% and 6%. All of those were at the Γ point. For five more centres in smaller cells of InGaZnO₄, In₂O₃ and ZnO, three of them at a mean-value point, the higher cutoff and finer grids changed none by over 4%. In narrower gaps the spin reaches further, and the errors are larger: for Se⁺ in Si, in PBEsol, 512 sites on a mesh changed the nearest Si's coupling by about 20%, and a weaker one by over a factor of two. Each PAW file was tested on a few small radicals or free ions, against all-electron X2C in PySCF in the same functional, with the coupling's operator by our own code. Each isotope below has VASP's error in a for the worst test with s-like spin, and for the worst with pure p or d spin, whose a comes from polarisation alone, where there was such a test. Those errors are percentages of the all-electron HSE06 value, and a positive one lies on the side away from zero. With p or d spin, much of r²SCAN's and PBEsol's difference from HSE06 in a is this error in the core's treatment, so b and the atoms' spins compare the functionals more fairly. The field gradients weren't tested in that way. Quadrupole couplings of B, Zn, Ga, Ge and In may be somewhat off. Searching 61 defects again, with three times the random moves, found a lower state at 7 of their 183 stable charges (4%).", "definitions": "Couplings are for H = S·A·I, with the state's whole spin S, and include the sign of the isotope's magnetic moment. The isotropic part a is the contact term. The axial part b is half of the dipolar principal value of largest size, so an axial tensor has a + 2b along its axis and a − b across it. At g = 2, 28.0 MHz splits a line by 1 mT. Vzz is the electric field gradient's principal value of largest size, and η is |Vxx − Vyy|/|Vzz|. In the methods other than HSE06, b and Vzz are from the principal values whose axes lie nearest to HSE06's. An atom's spin is the net spin, in electrons, of all the space that is nearer to it than to any other atom, so a vacancy's is shared among its neighbours. The parts by angular momentum are those within its PAW sphere, which misses much of a diffuse orbital and can take in some of a neighbour's. Places are in Å from the defect's middle. They and the axes are in the Cartesian frame of the primitive cell below. A small v is a vacancy.", "notes": ["In the search this charge was never the lowest, at any Fermi level in the gap, so it would be seen only out of equilibrium, as after light or irradiation.", "The atom with the most spin lies 5.2 Å from the defect, so the defect's images in the next cells may have helped to set its place."], "structure_in_HSE06": {"in_words": "One Y lies on a 7-fold site of La, with 6 O at 2.22 to 3.05 Å. A 6-fold site of O is empty, 2.88 Å from the Y.", "atoms_as_element_x_y_z_spin": ["Y -0.06 -1.16 -0.85 0.08", "O -1.83 0.11 -1.33 0.06", "O 0.17 -3.33 -1.30 0.06", "O 0.10 -1.07 -3.13 0.06", "O 1.92 -0.04 -1.29 0.00", "O -1.77 -2.16 0.75 0.02", "La 2.04 2.25 -0.71 0.00", "La -1.92 -0.01 2.37 0.00", "La 2.07 -0.03 2.39 0.00", "La -1.94 2.34 -0.71 0.00", "La 0.07 3.51 2.42 0.00", "O 2.12 -2.30 0.95 0.00", "O 1.99 2.28 3.03 0.00", "O -1.87 2.29 3.02 0.00", "O 0.07 -1.09 3.06 0.00", "O 0.08 3.43 -1.33 0.00", "La 0.02 -3.34 -3.74 0.07", "La -1.91 -0.01 -3.75 0.06", "La -3.77 -1.11 -0.71 0.08", "La -1.85 -4.42 -0.71 0.08", "La 2.04 0.01 -3.76 0.01"]}, "spin_on_all_atoms_by_element": {"HSE06": {"La": 0.44, "O": 0.48, "Y": 0.08}, "DD-PBE0": {"La": 0.44, "O": 0.48, "Y": 0.08}, "r²SCAN": {"La": 0.46, "O": 0.46, "Y": 0.07}, "PBEsol": {"La": 0.49, "O": 0.44, "Y": 0.07}}, "isotopes": {"⁸⁹Y": {"I": "1/2", "γ/2π_MHz/T": -2.095, "natural_abundance_percent": 100.0, "tests_on_radicals": {"with pure d spin": "none", "with s-like spin": {"all_electron_a_in_HSE06_MHz": -782, "VASP's_error_percent": {"HSE06": 3, "r²SCAN": 4, "PBEsol": 3}}, "VASP's_error_in_b_in_HSE06_percent": 8}}, "¹³⁹La": {"I": "7/2", "γ/2π_MHz/T": 6.061, "Q_barn": 0.2, "natural_abundance_percent": 99.91, "tests_on_radicals": {"with pure d spin": "none", "with s-like spin": {"all_electron_a_in_HSE06_MHz": 2920, "VASP's_error_percent": {"HSE06": -8, "r²SCAN": -11, "PBEsol": -17}}, "VASP's_error_in_b_in_HSE06_percent": -2}}, "¹⁷O": {"I": "5/2", "γ/2π_MHz/T": -5.774, "Q_barn": -0.0256, "natural_abundance_percent": 0.038, "tests_on_radicals": {"with s-like spin": {"all_electron_a_in_HSE06_MHz": -275, "VASP's_error_percent": {"HSE06": 3, "r²SCAN": 15, "PBEsol": 6}}, "with pure p spin": {"all_electron_a_in_HSE06_MHz": -58.8, "VASP's_error_percent": {"HSE06": 5, "r²SCAN": 69, "PBEsol": 19}}, "VASP's_error_in_b_in_HSE06_percent": 2}}}, "about_the_shells": "No symmetry was imposed on the runs. The approximate point group has those of the crystal's operations that keep the nearby atoms within 0.07 Å (0.2 Å in a flexible network, if its bonds match), and the main spins and their couplings within 15%, in HSE06 or on a mesh if one was run. Spins and tensors are averaged over it, since the supercell and its k-point often have less symmetry than the defect. Where they split like nuclei by more than that, the group found is too low. A shell is the nuclei of one element that lie about as far from the defect's middle and whose principal values match within about 5% of the largest, by symmetry or by chance. Its values are their mean, and its place, neighbours and axis are those of one of them. Only the defect's own atoms, those with the most spin and the most strongly coupled are given, and none that lies nearly as close to the defect's image in the next cell. The values are for one frozen structure, whose spin can be gathered on fewer atoms than ESR finds. A real centre that hops or tunnels between like distortions shows their average, and one on another of the host's sites may differ.", "approximate_point_group": "C1", "shells": [{"nucleus": "⁸⁹Y", "count": 1, "role": "the defect's own", "place_Å": "-0.06 -1.16 -0.85", "from_the_nearest_atom_with_the_most_spin_Å": 5.19, "neighbours": "6 O at 2.22 to 3.05 Å", "spin_on_each_atom": {"HSE06": 0.078, "DD-PBE0": 0.077, "r²SCAN": 0.075, "PBEsol": 0.07}, "spin_in_its_sphere_in_HSE06": {"s": 0.001, "p": 0.008, "d": 0.049, "f": 0.003}, "isotropic_a_MHz": {"HSE06": -1.85, "DD-PBE0": -1.89, "r²SCAN": -0.8, "PBEsol": -2.36}, "axial_b_MHz": {"HSE06": -0.99, "DD-PBE0": -1.02, "r²SCAN": -0.95, "PBEsol": -0.98}, "principal_values_in_HSE06_MHz": [-3.84, -1.03, -0.69], "axis_of_b_in_HSE06": "0.80 0.47 0.37"}, {"nucleus": "¹³⁹La", "count": 1, "place_Å": "2.04 0.01 -3.76", "from_the_nearest_atom_with_the_most_spin_Å": 6.74, "neighbours": "7 O at 2.31 to 2.76 Å", "spin_on_each_atom": {"HSE06": 0.005, "DD-PBE0": 0.006, "r²SCAN": 0.008, "PBEsol": 0.009}, "spin_in_its_sphere_in_HSE06": {"d": 0.003, "f": 0.002}, "isotropic_a_MHz": {"HSE06": 17.7, "DD-PBE0": 17.9, "r²SCAN": 16.6, "PBEsol": 17.8}, "axial_b_MHz": {"HSE06": -0.3, "DD-PBE0": -0.3, "r²SCAN": -0.34, "PBEsol": -0.31}, "principal_values_in_HSE06_MHz": [18.3, 17.7, 17.1]}, {"nucleus": "¹³⁹La", "count": 1, "place_Å": "-5.86 0.05 -3.75", "from_the_nearest_atom_with_the_most_spin_Å": 3.96, "neighbours": "7 O at 2.31 to 2.76 Å", "spin_on_each_atom": {"HSE06": 0.005, "DD-PBE0": 0.005, "r²SCAN": 0.007, "PBEsol": 0.008}, "spin_in_its_sphere_in_HSE06": {"d": 0.003, "f": 0.002}, "isotropic_a_MHz": {"HSE06": 15.6, "DD-PBE0": 15.9, "r²SCAN": 14.2, "PBEsol": 15.0}, "axial_b_MHz": {"HSE06": 0.3, "DD-PBE0": 0.29, "r²SCAN": 0.21, "PBEsol": 0.31}, "principal_values_in_HSE06_MHz": [16.2, 15.6, 15.1], "axis_of_b_in_HSE06": "0.46 0.89 -0.01"}, {"nucleus": "¹³⁹La", "count": 1, "place_Å": "0.02 -3.34 -3.74", "from_the_nearest_atom_with_the_most_spin_Å": 3.84, "neighbours": "7 O at 2.35 to 2.83 Å", "spin_on_each_atom": {"HSE06": 0.069, "DD-PBE0": 0.069, "r²SCAN": 0.069, "PBEsol": 0.067}, "spin_in_its_sphere_in_HSE06": {"p": 0.002, "d": 0.03, "f": 0.008}, "isotropic_a_MHz": {"HSE06": -10.5, "DD-PBE0": -10.6, "r²SCAN": -7.71, "PBEsol": -2.25}, "axial_b_MHz": {"HSE06": 3.76, "DD-PBE0": 3.96, "r²SCAN": 3.7, "PBEsol": 4.02}, "principal_values_in_HSE06_MHz": [-15.3, -13.2, -2.94], "axis_of_b_in_HSE06": "0.78 -0.46 -0.43"}, {"nucleus": "¹³⁹La", "count": 1, "place_Å": "-1.91 -6.81 -3.76", "from_the_nearest_atom_with_the_most_spin_Å": 3.96, "neighbours": "7 O at 2.31 to 2.77 Å", "spin_on_each_atom": {"HSE06": 0.006, "DD-PBE0": 0.006, "r²SCAN": 0.007, "PBEsol": 0.009}, "spin_in_its_sphere_in_HSE06": {"d": 0.003, "f": 0.002}, "isotropic_a_MHz": {"HSE06": 14.4, "DD-PBE0": 14.7, "r²SCAN": 12.9, "PBEsol": 13.4}, "axial_b_MHz": {"HSE06": 0.31, "DD-PBE0": 0.3, "r²SCAN": 0.23, "PBEsol": 0.35}, "principal_values_in_HSE06_MHz": [15.0, 14.4, 13.8]}, {"nucleus": "¹³⁹La", "count": 1, "role": "the one with the most spin in HSE06", "place_Å": "-3.81 -3.34 -3.70", "neighbours": "7 O at 2.36 to 2.84 Å", "spin_on_each_atom": {"HSE06": 0.081, "DD-PBE0": 0.081, "r²SCAN": 0.081, "PBEsol": 0.076}, "spin_in_its_sphere_in_HSE06": {"p": 0.003, "d": 0.035, "f": 0.009}, "isotropic_a_MHz": {"HSE06": -8.53, "DD-PBE0": -8.64, "r²SCAN": -4.47, "PBEsol": 0.17}, "axial_b_MHz": {"HSE06": 4.64, "DD-PBE0": 4.86, "r²SCAN": 4.48, "PBEsol": 4.82}, "principal_values_in_HSE06_MHz": [-14.3, -12.0, 0.76], "axis_of_b_in_HSE06": "0.79 0.45 0.40"}, {"nucleus": "¹³⁹La", "count": 1, "place_Å": "-1.85 -4.42 -0.71", "from_the_nearest_atom_with_the_most_spin_Å": 3.73, "neighbours": "7 O at 2.37 to 2.91 Å", "spin_on_each_atom": {"HSE06": 0.078, "DD-PBE0": 0.078, "r²SCAN": 0.077, "PBEsol": 0.073}, "spin_in_its_sphere_in_HSE06": {"p": 0.003, "d": 0.034, "f": 0.009}, "isotropic_a_MHz": {"HSE06": -7.68, "DD-PBE0": -7.77, "r²SCAN": -4.83, "PBEsol": 0.94}, "axial_b_MHz": {"HSE06": 4.02, "DD-PBE0": 4.24, "r²SCAN": 3.89, "PBEsol": 4.25}, "principal_values_in_HSE06_MHz": [-12.7, -10.7, 0.36], "axis_of_b_in_HSE06": "-0.05 0.91 -0.41"}, {"nucleus": "¹⁷O", "count": 1, "place_Å": "0.10 -1.07 -3.13", "from_the_nearest_atom_with_the_most_spin_Å": 4.56, "neighbours": "1 Y at 2.29 Å and 3 La at 2.31 to 2.35 Å", "spin_on_each_atom": {"HSE06": 0.064, "DD-PBE0": 0.064, "r²SCAN": 0.059, "PBEsol": 0.052}, "spin_in_its_sphere_in_HSE06": {"p": 0.014}, "isotropic_a_MHz": {"HSE06": -2.43, "DD-PBE0": -2.31, "r²SCAN": -4.18, "PBEsol": -0.4}, "core's_part_of_a_in_HSE06_MHz": 2.49, "axial_b_MHz": {"HSE06": -3.54, "DD-PBE0": -3.56, "r²SCAN": -3.58, "PBEsol": -2.72}, "principal_values_in_HSE06_MHz": [-9.51, 1.14, 1.07], "axis_of_b_in_HSE06": "0.82 0.47 -0.32", "quadrupole_coupling_eQVzz/h_MHz": {"HSE06": 0.9, "DD-PBE0": 0.91, "r²SCAN": 0.84, "PBEsol": 0.79}, "η_in_HSE06": 0.89}], "agreement_between_methods": {"about": "Each is against HSE06. The overlap is 1 − Σ|s − s′|/Σ(|s| + |s′|) over all atoms, and is 1 where their spins are the same. The counts and the mean are over the shells above that have a principal value of 5 MHz or more in HSE06, and the mean is of the changes' sizes, in the principal value whose axis lies nearest to that of HSE06's largest. DD-PBE0 has nearly HSE06's share of exact exchange in this host, so their agreement is little test.", "DD-PBE0": {"overlap_of_the_atoms'_spins": 1.0, "shells_with_the_same_sign_of_a": "7 of 7", "same_strongest_shell": true, "mean_change_in_the_largest_principal_value_percent": 2}, "r²SCAN": {"overlap_of_the_atoms'_spins": 0.96, "shells_with_the_same_sign_of_a": "7 of 7", "same_strongest_shell": true, "mean_change_in_the_largest_principal_value_percent": 16}, "PBEsol": {"overlap_of_the_atoms'_spins": 0.9, "shells_with_the_same_sign_of_a": "5 of 7", "same_strongest_shell": true, "mean_change_in_the_largest_principal_value_percent": 32}}, "host_crystal": {"space_group": "P-3m1", "primitive_cell_Å": ["3.9352 0.0000 0.0000", "-1.9676 3.4080 0.0000", "0.0000 0.0000 6.1270"], "supercell_matrix": [[2, 4, 0], [2, -2, 0], [-1, -2, -2]], "nearest_image_Å": 13.6}, "run_times": ["a rough start in PBEsol or PBEsol+U, an HSE06 relaxation, and the couplings in HSE06 and then in the three other methods, in VASP (119 atoms): 12,079 s on 16 vCPUs (AMD EPYC)."]}